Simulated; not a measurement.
{"formula": "LiTaO3", "space_group": "P4mm", "property": "band gap under pressure", "method": {"name": "r²SCAN, from cells of slightly less and more volume with the shape and atoms relaxed, at 0 K", "program": "dft", "known_error": "In our tests of r²SCAN on nine mostly stiff crystals without moments, the gap's dE/d ln V was on average 1.0 eV from the measured one and its dE/dP 7 meV per GPa, though a soft crystal's error per GPa can be many times that."}, "notes": ["The slopes leave out spin–orbit coupling, which can change them.", "The remaining notes are on the crystal's structure and ground state.", "The gap in r²SCAN is typically 20 to 30% too narrow, by our tests."], "caution": "Some of these results are doubtful; see the notes after them.", "values": {"gap_slope_with_pressure_meV_per_GPa": 4.5, "gap_slope_with_log_volume_eV": -0.7, "least_direct_gap_slope_with_log_volume_eV": 1.74, "hydrostatic_bulk_modulus_GPa": 154}, "measured": ["Measured on LiTaO3 (R3c): bulk modulus 125.9 GPa (single crystal, 298 K, constant E, Reuss value from measured single-crystal elastic constants).", "Measured on LiTaO3 (R3c): bulk modulus 124.6 GPa (single crystal, 298 K, constant E, Reuss value from measured single-crystal elastic constants).", "Measured on LiTaO3 (trigonal, R3c): bulk modulus 126.36 GPa (298 K, Hill average of measured adiabatic single-crystal elastic constants)."], "structure": {"cell": {"a": 3.916, "c": 4.022}, "sites": [["Li", "1a", 0, 0, 0], ["Ta", "1b", 0.5, 0.5, 0.2644], ["O", "1b", 0.5, 0.5, 0.7168], ["O", "2c", 0.5, 0, 0.1911]], "relaxed_in": "r²SCAN", "starting_structure": "a calculated one from the Open Quantum Materials Database"}, "ground_state": {"method": "r²SCAN", "program": "dft", "energy_above_hull_meV_per_atom": 93, "band_gap_eV": 2.81, "band_gap_with_spin_orbit_eV": 2.79, "magnetic_order": "none"}, "notes_on_the_results": {"notes": ["With 2% less and more volume (steps of 0.02 in ln V), and the shape and atoms relaxed, the pressure changes by +3.33 and −2.84 GPa, which is a bulk modulus of 154 GPa. Each 1% of volume changes a by 0.27% and c by 0.47%.", "The r²SCAN gap changes by +17 meV when squeezed and by −11 meV when stretched, so dE/d ln V is −0.70 eV and dE/dP is 4.5 meV per GPa.", "The least direct gap changes by −31 meV when squeezed and by +38 meV when stretched, so its dE/d ln V is 1.74 eV and its dE/dP is −11.3 meV per GPa.", "A slope of under 1 eV in the volume is within the method's error, so even its sign is unsure.", "The remaining notes are on the crystal's structure and ground state.", "The crystal lies 93 meV per atom above another structure of this formula, a measured one (COD 2101846) in space group R3c."]}, "run_times": {"this_property": ["r²SCAN relaxation in a fixed cell, 7 runs (5 atoms, 588 k-points): from 13 s (1 step) to 31 s (6 steps) on 4 vCPUs (Intel Xeon), summing to 2.5 min.", "r²SCAN single point with band energies, 3 runs (5 atoms, 128 k-points, bands at 43 k-points): 9 to 10 s each on 4 vCPUs (Intel Xeon), summing to 28 s.", "Together these used 12 vCPU-minutes."]}}